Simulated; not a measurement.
{"formula": "Pb3SnTe4", "space_group": "Pmn2_1", "property": "surface energy and band edges", "of": {"face": "(1 1 0)", "termination": "Sn, with PbTe2 at 0.24 Å beneath it as cut"}, "method": {"name": "r²SCAN+rVV10 on a slab", "program": "dft"}, "notes": ["The cut breaks 4.4 Pb–Te (3.12 to 3.37 Å) and 2.2 Sn–Te (2.96 Å) bonds per nm², for the two new faces together.", "The slab is bare and stoichiometric. A learned potential (PET-OMat) chose its cut and starting positions, from which r²SCAN+rVV10 relaxed it, with its middle held.", "The values leave out spin–orbit coupling.", "The remaining notes are on the crystal's structure and ground state.", "The ground state's two gaps alone don't show whether spin–orbit coupling has inverted the bands.", "Without spin–orbit coupling, the gap in r²SCAN+rVV10 of a compound of Pb, Bi or Po can be far wider than the real one, as it is in PbTe and Bi₂Te₃.", "With spin–orbit coupling a gap in r²SCAN+rVV10 is usually too narrow, unless the bands are inverted, so it needn't be nearer the real one than the gap without."], "caution": "Some of these results are doubtful; see the notes after them.", "values": {"surface_energy_J_per_m2": null, "ionisation_energy_eV": null, "electron_affinity_eV": null}, "structure": {"cell": {"a": 8.939, "b": 10.896, "c": 6.515}, "sites": [["Pb", "2a", 0, 0.1804, 0], ["Pb", "4b", 0.2262, 0.6602, 0.0023], ["Sn", "2a", 0, 0.8448, 0.514], ["Te", "2a", 0, 0.1789, 0.4941], ["Te", "2a", 0, 0.8781, 0.9784], ["Te", "4b", 0.2256, 0.6465, 0.493]], "relaxed_in": "r²SCAN+rVV10", "starting_structure": "a calculated one from the Alexandria database", "slab": {"atoms": 48, "thickness_A": 20.7, "surface_cell": {"a": 6.51, "b": 14.09, "gamma": 90.0}}}, "ground_state": {"method": "r²SCAN+rVV10", "program": "dft", "energy_above_hull_meV_per_atom": 155, "magnetic_order": "none"}, "notes_on_the_results": {"notes": ["More than 3.5 Å below the face, neighbouring atoms move 0.5 Å against each other as the slab relaxes, so it may no longer be a piece of this crystal. So its figures are unreliable, and none is given as a value.", "The remaining notes are on the crystal's structure and ground state.", "Another structure of this formula, one from the Materials Project in space group P4/mmm, lies 151 meV per atom below the crystal."], "on_the_method": {"known_error": "None applies, since it gives no value."}}, "run_times": {"this_property": ["The learned potential PET-OMat, first guess at the structure, which DFT may not use (16 atoms): 14 s on 4 vCPUs (AMD EPYC).", "The learned potential PET-OMat, screening and relaxations of candidate slabs, 4 runs (at most 128 atoms): from 30 s (1 face) to 3.3 min (14 faces) on 16 vCPUs, summing to 5.7 min.", "r²SCAN+rVV10 relaxation in a fixed cell, 9 runs (cell with vacuum): from 23 s (16 atoms, 12 k-points, 5 steps) to 4.3 min (48 atoms, 12 k-points, 10 steps) on 16 vCPUs (AMD EPYC), summing to 16 min.", "r²SCAN+rVV10 single point, 5 runs (16 atoms): from 24 s (6 k-points, cell with vacuum) to 43 s (50 k-points) on 4 vCPUs (AMD EPYC), summing to 2.9 min.", "r²SCAN+rVV10 single point, 13 runs: from 15 s (16 atoms, 60 k-points) to 82 s (48 atoms, 15 k-points, cell with vacuum) on 16 vCPUs (AMD EPYC), summing to 8.9 min.", "r²SCAN+rVV10 single point with band energies, 4 runs (cell with vacuum): from 50 s (32 atoms, 20 k-points, bands at 16 k-points) to 2.4 min (48 atoms, 15 k-points, bands at 17 k-points) on 16 vCPUs (AMD EPYC), summing to 6.4 min.", "r²SCAN+rVV10 single point with band energies, 2 runs (16 atoms, bands at 1 k-point): 24 s (32 k-points) and 26 s (36 k-points) on 4 vCPUs (AMD EPYC).", "HSE06 single point with band energies (16 atoms, 36 k-points, bands at 7 k-points): 58 s on 32 vCPUs (AMD EPYC).", "HSE06 single point, 2 runs (16 atoms, 6 k-points, cell with vacuum): 38 to 45 s each on 16 vCPUs (AMD EPYC).", "Together these used 11 vCPU-hours.", "These runs were for 7 cuts of its faces together."]}}